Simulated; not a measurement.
{"formula": "La8PdGa2", "space_group": "C2/m", "property": "optical response and colour of a metal", "method": {"name": "r²SCAN", "program": "dft", "known_error": "In our tests on 21 metals, its reflectance near 633 nm missed the measured one by 4 percentage points in the median, but by 19 to 28 in copper, TiN and AuAl₂, and in an earlier test by 38 in VN."}, "notes": ["The spectrum is that of independent particles, without local fields or spin–orbit coupling. The free electrons' damping isn't calculated, but taken as 0.1 eV. The transitions between bands are smeared by 0.1 eV, and their lifetimes, which would smooth peaks and dips, are left out.", "A reflectance is a flat surface's at normal incidence, and the colour is that of its mirror reflection in daylight. They and ε are means over polarisations. The film is free-standing and has that mean ε, and the sunlight is AM1.5G. The sphere is far smaller than the wavelength, and a value for a range is a mean over photon energy.", "r²SCAN misplaces the f levels of La, so the transitions from or to them are unreliable.", "The lowest plasmon is taken as the first energy at which ε₁ rises through zero with an ε₂ under 2, or under 5 if that zero is sharp. The strongest peak of energy loss can lie far higher. Over 8 eV ε₁ often grazes zero, so the plasmon can be many eV wide, and another zero could have counted. Its energy hasn't been tested against measurement."], "values": {"unscreened_plasma_energy_of_free_electrons_eV": 2.11, "least_unscreened_plasma_energy_over_polarisations_eV": 1.78, "polarisation_of_plasmon_and_onset": "in the direction in which the crystal conducts best", "lowest_plasmon_eV": 10.94, "interband_onset_eV": null, "reflectance_percent": {"450 nm": 62, "550 nm": 65, "633 nm": 64, "650 nm": 64}, "permittivity_at_633_nm": {"ε1": -8.1, "ε2": 25}, "interband_ε2": {"0.5 eV": 97, "0.75 eV": 63, "1 eV": 46, "1.25 eV": 41, "1.5 eV": 33, "2 eV": 24, "3 eV": 11, "5 eV": 5.0}, "plasmonic_quality_−ε1/ε2_at_633_nm": 0.33, "colour_CIELAB": {"L*": 84, "a*": -1, "b*": 2, "C*": 2}, "sunlight_absorbed_by_an_opaque_piece_percent": 35, "daylight_through_a_10_nm_film_percent": 20, "width_of_hyperbolic_range_eV": 0.0, "absorption_of_a_small_sphere_in_water_um2_per_um3": {"400 to 700 nm": 16, "700 to 1350 nm": 4.0}, "mean_interband_ε2_from_800_to_2500_nm": 52}, "structure": {"cell": {"a": 19.479, "b": 5.158, "c": 6.934, "beta": 104.39}, "sites": [["La", "4i", 0.091, 0, 0.4534], ["La", "4i", 0.1584, 0, 0.9691], ["La", "4i", 0.289, 0, 0.7047], ["La", "4i", 0.4803, 0, 0.2108], ["Pd", "2a", 0, 0, 0], ["Ga", "4i", 0.3182, 0, 0.2712]], "relaxed_in": "r²SCAN", "starting_structure": "a calculated one from the Alexandria database"}, "ground_state": {"method": "r²SCAN", "program": "dft", "energy_above_hull_meV_per_atom": 29, "magnetic_order": "none"}, "notes_on_the_results": {"notes": ["The free electrons' plasma energy is 2.11 eV (2.3 at 16° from c, 2.2 along b and 1.8 at 30° from a). The plasmon is given for light polarised in the direction in which the crystal conducts best. That polarisation's ε₁ first rises through zero at 0.10 eV, but with an ε₂ of 430 that is too damped to count as a plasmon. The lowest zero that is sharp, or has little loss, is the plasmon at 10.94 eV.", "For light polarised in the direction in which the crystal conducts best, the ε₂ of the transitions between bands is already over 1 at 0.3 eV, the lowest energy that is looked at, so no onset is given. A clear window, in which it stays under 1 just above the plasmon, is looked for only where the plasmon lies under 5 eV.", "At 633 nm, depending on the polarisation, the reflectance runs from 62 to 65%, a contrast of 3 points.", "The absorption of a small sphere of it in water has no strong, clear peak between 0.5 and 5 eV, but rises to 106 μm² per μm³ by 5 eV. The sphere's plasmon needs ε₁ near −3.5 and a small ε₂.", "From 0.57 eV to 1.45 eV, ε₁ is negative for one polarisation and positive for another. But to count as hyperbolic it has to be larger in size than ε₂ in both, and no such range is 0.05 eV wide. Within that stretch it comes nearest at 0.80 eV, where ε is −18 + 69i at 33° from c and 7.8 + 54i at 47° from a."]}, "run_times": {"this_property": ["r²SCAN single point with independent-particle optics (11 atoms, 200 k-points, 100-point k-mesh for the optics, 259 bands, k·p interpolation between the k-points): 73 s on 16 vCPUs (AMD EPYC)."]}}